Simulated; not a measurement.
{"formula": "Rb2PbCeO4", "space_group": "P2/m", "property": "spin–orbit splittings at the band edges", "method": {"name": "r²SCAN with spin–orbit coupling", "program": "dft", "known_error": "In our tests on 11 semiconductors with no atom heavier than tellurium, r²SCAN's split-off energies were typically 5% under the measured ones (in Carrier and Wei, arXiv:cond-mat/0403409), while its gaps are usually too narrow, and its spin splittings have had only one test against measurement (Sakano et al., arXiv:1205.3005)."}, "notes": ["The bands, and so the gap, were made self-consistent with spin–orbit coupling, with no atom moved.", "The crystal has an inversion, which with time reversal keeps every level twofold, so no band's spins are split.", "Coordinates of k are in the reciprocal axes of the conventional cell.", "The remaining notes are on the crystal's structure and ground state.", "The gap in r²SCAN is typically 20 to 30% too narrow, by our tests."], "values": {"r²SCAN_gap_without_the_coupling_eV": 1.52, "r²SCAN_gap_with_the_coupling_eV": 1.44, "valence_top_at": "zone-boundary point k = (0, 0.5, 0.5)", "conduction_bottom_at": "zone-boundary point k = (0, 0, 0.5)", "valence_spin_splitting_meV": 0, "valence_spin_splitting_coefficient_α_eV_Å": 0, "conduction_spin_splitting_meV": 0, "conduction_spin_splitting_coefficient_α_eV_Å": 0}, "structure": {"cell": {"a": 6.38, "b": 3.656, "c": 6.831, "beta": 108.15}, "sites": [["Rb", "1a", 0, 0, 0], ["Rb", "1e", 0.5, 0.5, 0], ["Pb", "1f", 0, 0.5, 0.5], ["Ce", "1g", 0.5, 0, 0.5], ["O", "2m", 0.2731, 0, 0.6851], ["O", "2n", 0.2983, 0.5, 0.3163]], "relaxed_in": "r²SCAN", "starting_structure": "a calculated one from the Alexandria database"}, "ground_state": {"method": "r²SCAN", "program": "dft", "energy_above_hull_meV_per_atom": 78, "magnetic_order": "none"}, "notes_on_the_results": {"notes": ["Without the coupling, neither edge is a threefold level that lies clear of the other bands, so no split-off energy is given."]}, "run_times": {"this_property": ["r²SCAN+SOC single point with band energies (8 atoms, 60 k-points, with a search for the band edges over many further k-points): 11 s on 16 vCPUs (Intel Xeon)."]}}